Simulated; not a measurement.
{"formula": "CaV2O6", "space_group": "Pmn2_1", "property": "relaxed structure and formation energy", "method": {"name": "r²SCAN", "program": "dft", "known_error": "On oxides and halides in our tests, it missed measured formation enthalpies by 0.07 eV per atom and volumes by 1% on average. Its competing phases and elements may have used any of our builds. Put on one zero, their energies agreed within 0.13 meV per atom in nine of ten, but about one magnetic run in fifty ended in another state."}, "notes": ["A learned potential took the relaxation's first steps, and DFT finished it. No distortion of lower symmetry was looked for, except any that an order of spins or orbitals brings, so the crystal may be unstable against one.", "The hull is built from a list of measured and predicted phases of these elements, in the same method. Most of those were relaxed by a learned potential and then loosely by DFT, which in a few left the potential's cell as it was.", "In our tests the cohesive energies of 22 transition metals missed by 0.4 eV per atom on average, and a compound carries its elements' errors in proportion.", "A label such as O1 counts that element's sites, in the structure's order.", "The formation energy is relative to fcc Ca, bcc V and O₂ molecules.", "In our tests on thirteen oxides of pentavalent V, the gap in r²SCAN was from 13% narrower than the measured one to 30% wider, and more often wider."], "structure": {"cell": {"a": 6.465, "b": 6.108, "c": 6.136}, "sites": [["Ca", "2a", 0, 0.1577, 0], ["V", "4b", 0.2493, 0.7, 0.0089], ["O", "2a", 0, 0.2473, 0.6306], ["O", "2a", 0, 0.7733, 0.1224], ["O", "4b", 0.2429, 0.1303, 0.2984], ["O", "4b", 0.242, 0.45, 0.9119]], "relaxed_in": "r²SCAN", "before_relaxation": {"source": "a calculated one from the Alexandria database", "space_group": "Pmn2_1", "cell": {"a": 6.682, "b": 6.168, "c": 6.084}, "sites": [["Ca", "2a", 0, 0.1506, 0], ["V", "4b", 0.2493, 0.6948, 0.0114], ["O", "2a", 0, 0.252, 0.6281], ["O", "2a", 0, 0.7685, 0.1192], ["O", "4b", 0.2418, 0.1289, 0.2981], ["O", "4b", 0.242, 0.445, 0.9019]]}}, "values": {"formation_energy_eV_per_atom": -2.745, "energy_above_hull_meV_per_atom": 72, "cohesive_energy_eV_per_atom": 5.91, "band_gap_eV": 2.8, "gap_is_direct": false, "least_direct_gap_eV": 2.84, "density_g_per_cm3": 3.26, "volume_Å3_per_atom": 13.46, "magnetic_order": "none", "dimensions_of_bonding": 3, "is_polar": true, "nearest_neighbours_Å": {"V–O": 1.64, "Ca–O": 2.33}, "neighbours": {"Ca": "8 O at 2.33 to 2.72 Å", "V": "4 O (1 at 1.64, 1 at 1.66 and 2 at 1.81 Å) [VO₄, with angles of 100 to 126°]", "O1": "2 V at 1.81 Å (127° apart) and 1 Ca at 2.33 Å", "O2": "2 V at 1.81 Å (126° apart) and 1 Ca at 2.47 Å", "O3": "1 V at 1.66 Å and 2 Ca at 2.42 and 2.72 Å", "O4": "1 V at 1.64 Å and 1 Ca at 2.43 Å"}, "shortest_distances_of_other_pairs_Å": {"V–V": 3.22, "Ca–V": 3.23}, "lowest_mixture_of_other_formulas": [{"formula": "Ca2V2O7", "space_group": "P-1", "share_of_atoms": 0.611, "formation_energy_eV_per_atom": -3.016, "structure_is_from": "the Materials Project"}, {"formula": "V2O5", "space_group": "P4/n", "share_of_atoms": 0.389, "formation_energy_eV_per_atom": -2.478, "structure_is_from": "our own calculations"}], "energy_above_that_mixture_meV_per_atom": 62}, "measured": ["Measured on Ca(VO3)2 (C2/m): formation enthalpy -2329.3 kJ/mol (single crystal, 298 K).", "Measured on CaV2O6 (C2/m): formation enthalpy -2330 kJ/mol (298 K)."], "notes_on_the_results": {"notes": ["Through its 8 O, Ca shares edges with 2 V, and corners with 4 Ca and 6 V. Through its 4 O, V shares an edge with 1 Ca, and corners with 3 Ca and 2 V (V–O–V 126 to 127°).", "The crystal lies 72 meV per atom above another structure of this formula, one from the Materials Project in space group C2/m. That structure has a formation energy of −2.817 eV per atom and 14.1 Å³ per atom, and is listed with 9 atoms in its primitive cell. On its own mesh of k-points, that structure's gap is 3.2 eV in r²SCAN.", "The V₂O₅ in the mixture lies 12 meV per atom below a measured form, which is in space group Pmmn (COD 2020756).", "No moments survive from a start with parallel spins.", "The band gap is indirect, from Γ to the zone-boundary point k = (0, 0.5, 0). The least direct gap lies at the zone-boundary point k = (0, 0.5, 0). Here k is in the reciprocal axes of the conventional cell."]}, "run_times": {"relaxation_and_ground_state": ["The learned potential PET-OMat, first guess at the structure, which DFT may not use (18 atoms): 15 s on 4 vCPUs (AMD EPYC).", "r²SCAN single point, 2 runs (18 atoms): 19 s (36 k-points, spin-polarised) and 22 s (150 k-points) on 4 vCPUs (AMD EPYC).", "r²SCAN relaxation (18 atoms, 36 k-points, 7 steps): 19 s on 4 vCPUs (AMD EPYC).", "r²SCAN single point with band energies (18 atoms, 36 k-points, bands at 72 k-points): 12 s on 16 vCPUs (AMD EPYC).", "r²SCAN single point with band energies (18 atoms, 36 k-points, bands at 16 k-points): 13 s on 4 vCPUs (AMD EPYC).", "Together these used 9.1 vCPU-minutes."]}}